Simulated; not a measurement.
{"what": "Decomposition of TiCl4 in the gas", "formula": "TiCl4", "about": "The first step by which one uncharged molecule falls into two, in the gas, which competes with atomic layer deposition. Routes of several steps, chains of radicals, reactions between molecules and those on surfaces weren't searched, and any of them can be far faster. The molecule is a precursor, a co-reactant or a possible by-product of a cycle that deposits a conductor, and may never have been made. Formulas show which atoms are joined, and no multiple bonds.", "method": {"program": "The DFT code, in Gaussian basis sets, with all electrons and scalar relativity (X2C), but for the values that are marked as in plane waves.", "search": "The learned potential OrbMol-v2 searched each species' shapes, conformers and spins. It also ranked the breaking of every bond outside a ring, and the usual eliminations, in which an atom or group moves through a ring of up to six to another that then leaves. It sought the saddles of up to six with low products. DFT followed the loss of each ligand from a metal, and what the potential found likeliest of the rest. Retro-ene steps, those that break two bonds of a ring, and most within one alkyl group weren't searched.", "structures": "The lowest few forms of each low spin, and the saddles, were relaxed in PBE0-D3(BJ), which also gave the harmonic vibrations. That used x2c-TZVPPall on C and H, and the energies' basis on other atoms.", "energies": "Single points on those structures, each with a search for lower electronic states, in x2c-TZVPPall (quadruple zeta from K on) with added diffuse functions, and with no counterpoise correction. Open shells are unrestricted, and so is a singlet where that lowers it. Each species has the spin that is lowest in ωB97M-V, which is the main method, and a saddle has the molecule's. ωB97M(2) is a double hybrid, which can fail badly for a partly filled d shell.", "CCSD(T)": "On restricted Hartree–Fock orbitals, in x2c-TZVPPall, plus MP2's change on going to x2c-QZVPPall with added diffuse functions. Hf to Hg instead have cc-pwCVTZ-PP and cc-pwCVQZ-PP, with core potentials. The valence is correlated, with any shells just under it. It isn't extrapolated to a complete basis.", "plane_waves": "Four functionals that are used on metals' surfaces are shown for comparison, and enter no rate. They are PAW single points on the same structures and spins, with 10 Å or more between periodic images, and cutoffs centred on 510 or 570 eV. RPBE has no dispersion, and optB88-vdW is close kin to rev-vdW-DF2, so their agreement shows little.", "thermal_terms": "An ideal gas of rigid rotors with unscaled harmonic vibrations, in one conformer. The entropy of modes under about 100 cm⁻¹ is damped by Grimme's formula. All the methods share these terms, and the spin–orbit shift.", "charges_and_bond_orders": "Intrinsic charges come from the DFT code's own form of intrinsic atomic orbitals, and bond orders are Wiberg–Mayer indices in similar orbitals.", "rates": "A channel with a saddle has transition-state theory's rate, with no tunnelling. One without is a rough ceiling, as no path was calculated: the equilibrium constant, times the rate at which its products would rejoin at every collision of hard spheres 5 Å across. That ceiling and kT/h cap every channel. A barrier to rejoining, a change of spin or the need to line up can make the real rate lower by powers of ten. Each is then slowed to 100 Pa of N2 by Lindemann and Hinshelwood's formula, with strong collisions and harmonic states. They're forward rates alone, and an error of 10 kJ/mol changes one 8-fold at 300 °C. The shared entropies' error can be tenfold too, and isn't in the spread."}, "check_against_measurements": "On 30 measured transition metals' bond enthalpies (nearly all to F, Cl or methyl, and none of them to Zr or Hf), ωB97M-V is off by a mean of 18 kJ/mol (4.8%), and passes the marks that were set beforehand. On 19 measured enthalpies of splitting dimers (halides of Li, Na, K, Al, Ga, In, Sn and Fe, and Al2Me6), ωB97M-V is off by a mean of 5 kJ/mol (3.1%), and passes the marks that were set beforehand. Its cases on iron's chlorides hadn't all given a value. Against 5 measured rates of silanes' and aluminium alkyls' eliminations at high pressure, the rates were off by a mean factor of 18.1 in ωB97M-V, 19.8 in PBE0-D3(BJ) and 86.0 in r²SCAN-D4. As free-energy barriers, in ωB97M-V, 8 differences between them of over 0.2 eV (0.68 on average) were 29% off, and 100% had the right sign. So ωB97M-V missed our pass mark (tenfold, with differences under 50% off and 85% right in sign). No transition metal's rate was checked, nor the slowing at low pressure.", "searched": {"starts_of_the_molecule": 20, "channels_ranked_by_the_learned_potential": 2, "saddles_sought": 0, "saddles_that_it_found": 0}, "channels": [{"reaction": "TiCl4 → TiCl3 + Cl", "how": "a ligand leaves the metal", "products_less_the_molecule": {"enthalpy_at_298_K_kJ_per_mol": {"ωB97M-V": 351.7, "PBE0-D3(BJ)": 369.1, "r²SCAN-D4": 404.5, "ωB97M(2)": 378.0, "CCSD(T)": 374.2}, "agreement": "They agree on its sign, and span 53 kJ/mol, or 15% of ωB97M-V's.", "the_same_in_plane_waves": {"rev-vdW-DF2": 417.6, "r²SCAN+rVV10": 406.1, "optB88-vdW": 411.8, "RPBE": 380.4}, "spin–orbit_shift_within_those_kJ_per_mol (only degenerate radicals' and atoms' first-order lowering)": -3.7, "PBE0-D3(BJ)_entropy_at_298_K_and_1_bar_J_per_mol_K": 148}, "ceiling_on_the_forward_rate_at_300_°C": {"log10_per_s_in_100_Pa_of_N2": {"ωB97M-V": -15.8, "PBE0-D3(BJ)": -17.2, "r²SCAN-D4": -20.2, "ωB97M(2)": -17.9, "CCSD(T)": -17.6}, "in_ωB97M-V": {"at_high_pressure": {"log10_per_s": -14.6, "Arrhenius_energy_kJ_per_mol": 349, "log10_of_the_prefactor_per_s": 17.2}, "log10_of_the_share_of_10_Pa_of_this_reactant_that_this_step_alone_would_split_at_equilibrium": -10.2}}}], "oligomers": {"Ti2Cl8 → 2 TiCl4": {"enthalpy_at_298_K_kJ_per_mol": {"ωB97M-V": 11.5, "PBE0-D3(BJ)": 12.9, "r²SCAN-D4": 8.4, "ωB97M(2)": 11.1, "CCSD(T)": 11.6}, "agreement": "They agree on its sign, and span 5 kJ/mol, or 40% of ωB97M-V's.", "the_same_in_plane_waves": {"rev-vdW-DF2": 5.2, "r²SCAN+rVV10": 8.5, "optB88-vdW": 10.0, "RPBE": -16.8}, "PBE0-D3(BJ)_entropy_at_298_K_and_1_bar_J_per_mol_K": 128}, "log10_of_the_share_of_formula_units_that_are_single_in_10_Pa": {"100 °C": {"ωB97M-V": 0.0, "PBE0-D3(BJ)": 0.0, "r²SCAN-D4": 0.0, "ωB97M(2)": 0.0, "CCSD(T)": 0.0}, "200 °C": {"ωB97M-V": 0.0, "PBE0-D3(BJ)": 0.0, "r²SCAN-D4": 0.0, "ωB97M(2)": 0.0, "CCSD(T)": 0.0}, "300 °C": {"ωB97M-V": 0.0, "PBE0-D3(BJ)": 0.0, "r²SCAN-D4": 0.0, "ωB97M(2)": 0.0, "CCSD(T)": 0.0}, "400 °C": {"ωB97M-V": 0.0, "PBE0-D3(BJ)": 0.0, "r²SCAN-D4": 0.0, "ωB97M(2)": 0.0, "CCSD(T)": 0.0}}}, "these_channels_together": {"conditions": "10 Pa of the vapour in 100 Pa of N2. In ωB97M-V at 300 °C the fastest is TiCl4 → TiCl3 + Cl, which has only a ceiling. Each channel is weighted by the share of the formula units that are in its reactant.", "fastest_of_them_at_300_°C": "the same in every method", "log10_of_the_ceiling_on_the_forward_rate_per_s": {"100 °C": {"ωB97M-V": -32.0, "PBE0-D3(BJ)": -34.4, "r²SCAN-D4": -39.2, "ωB97M(2)": -35.6, "CCSD(T)": -35.1}, "200 °C": {"ωB97M-V": -22.1, "PBE0-D3(BJ)": -23.9, "r²SCAN-D4": -27.6, "ωB97M(2)": -24.8, "CCSD(T)": -24.4}, "300 °C": {"ωB97M-V": -15.8, "PBE0-D3(BJ)": -17.2, "r²SCAN-D4": -20.2, "ωB97M(2)": -17.9, "CCSD(T)": -17.6}, "400 °C": {"ωB97M-V": -11.4, "PBE0-D3(BJ)": -12.6, "r²SCAN-D4": -15.1, "ωB97M(2)": -13.2, "CCSD(T)": -13.0}}, "spread_across_methods_in_powers_of_ten": {"100 °C": 7.2, "200 °C": 5.5, "300 °C": 4.4, "400 °C": 3.7}, "°C_at_which_the_ceiling_on_the_forward_rate_reaches_0.01_per_s": {"ωB97M-V": "over 800", "PBE0-D3(BJ)": "over 800", "r²SCAN-D4": "over 800", "ωB97M(2)": "over 800", "CCSD(T)": "over 800"}, "°C_at_which_TiCl4 → TiCl3 + Cl_alone_would_split_1%_of_10_Pa_of_its_reactant_at_equilibrium": {"ωB97M-V": "over 800", "PBE0-D3(BJ)": "over 800", "r²SCAN-D4": "over 800", "ωB97M(2)": "over 800", "CCSD(T)": "over 800"}}, "species": [{"species": "TiCl4", "spin_in_ωB97M-V": "singlet", "in_PBE0-D3(BJ)": {"ligands": [{"ligand": "Cl", "count": 4, "distances_Å": {"Ti–Cl": [2.163]}, "summed_bond_order": 1.08, "intrinsic_charge_e": -0.29}], "centre's_charge_e": {"intrinsic": 1.18, "Bader": 2.06}, "dipole_moment_D": 0.0, "highest_filled_level_eV": -9.63, "orbital_gap_eV": 5.93, "zero_point_energy_kJ_per_mol": 15.2, "entropy_at_298_K_J_per_mol_K": 351, "atoms_Å": "Ti 0.000 0.000 0.000; Cl -0.145 -0.468 2.107; Cl 1.881 0.994 -0.390; Cl -1.633 1.302 -0.564; Cl -0.103 -1.827 -1.154"}}, {"species": "Ti2Cl8", "spin_in_ωB97M-V": "singlet", "in_PBE0-D3(BJ)": {"ligands": [{"ligand": "Cl", "count": 8, "distances_Å": {"Ti–Cl": [2.162]}, "summed_bond_order": 1.09, "intrinsic_charge_e": -0.29}], "distances_from_the_first_centre_to_the_others_Å": [4.892], "first_centre's_charge_e": {"intrinsic": 1.17, "Bader": 2.07}, "atoms_Å": "Ti 0.000 0.000 0.000; Cl 0.347 -2.091 0.425; Cl 1.767 0.879 -0.884; Cl -1.682 0.208 -1.348; Cl -0.455 1.031 1.844; Ti -0.988 -2.673 -3.976; Cl -0.645 -4.220 -5.446; Cl -1.975 -3.535 -2.257; Cl 0.921 -1.836 -3.386; Cl -2.231 -1.133 -4.847"}}, {"species": "TiCl3", "spin_in_ωB97M-V": "doublet", "spins_relaxed_in_DFT": ["doublet"], "in_PBE0-D3(BJ)": {"ligands": [{"ligand": "Cl", "count": 3, "distances_Å": {"Ti–Cl": [2.19]}, "summed_bond_order": 0.99, "intrinsic_charge_e": -0.4}], "centre's_charge_e": {"intrinsic": 1.18, "Bader": 1.81}, "atoms_Å": "Ti 0.000 0.000 0.000; Cl -1.000 1.921 0.327; Cl -0.706 -1.348 -1.575; Cl 1.697 -0.578 1.258"}}, {"species": "Cl", "spin_in_ωB97M-V": "doublet"}], "relaxed_again_in_plane_waves": {"method": "From the same search, relaxed in rev-vdW-DF2 with the spin held, and with vibrations by finite differences. Its entropy is harmonic, at 1 bar, with softer modes raised to 50 cm⁻¹.", "species": [{"species": "TiCl4", "in_rev-vdW-DF2": {"spin": "singlet", "entropy_at_298_K_J_per_mol_K": 356, "wavenumbers_cm⁻¹_(imaginary_as_negative)": "110 110 129 129 129 371 488 488 488"}}, {"species": "Ti2Cl8", "in_rev-vdW-DF2": {"spin": "singlet", "entropy_at_298_K_J_per_mol_K": 598, "wavenumbers_cm⁻¹_(imaginary_as_negative)": "14 18 22 28 30 31 110 111 111 112 126 129 129 129 130 131 370 370 481 482 484 490 492 492"}}]}, "run_times": ["search over shapes, conformers and spins, with the learned potential OrbMol-v2, 3 runs (4 to 10 atoms): 14 to 56 s each on 4 vCPUs (AMD EPYC, Intel Xeon).", "rev-vdW-DF2 relaxations and vibrations in plane waves, in the DFT code, 2 runs (5 to 10 atoms): 423 to 2,176 s each on 8 vCPUs (AMD EPYC).", "single points in four functionals in plane waves, in the DFT code, 4 runs (1 to 5 atoms): 66 to 276 s each on 8 vCPUs (AMD EPYC).", "single points in four functionals in plane waves, in the DFT code, in which at least one calculation stopped for want of memory, 2 runs (10 atoms): 48 to 81 s each on 8 vCPUs (AMD EPYC).", "single points in four functionals in plane waves, in the DFT code, 2 runs (10 atoms): 76 to 116 s each on 16 vCPUs (AMD EPYC).", "PBE0-D3(BJ) relaxations and vibrations, in the DFT code, 3 runs (1 to 5 atoms): 5 to 381 s each on 4 vCPUs (AMD EPYC).", "single points in four functionals, with PBE0's charges and bond orders, in the DFT code, 3 runs (1 to 5 atoms): 4 to 63 s each on 4 vCPUs (AMD EPYC).", "survey of the ways to fall apart, with the learned potential OrbMol-v2 (5 atoms): 16 s on 4 vCPUs (AMD EPYC).", "CCSD(T) in a triple-zeta basis, and MP2 in a quadruple-zeta one, in the DFT code, 2 runs (4 to 5 atoms): 25 to 115 s each on 8 vCPUs (AMD EPYC).", "PBE0-D3(BJ) relaxations and vibrations, in the DFT code (10 atoms): 645 s on 8 vCPUs (AMD EPYC).", "single points in four functionals, with PBE0's charges and bond orders, in the DFT code (10 atoms): 81 s on 8 vCPUs (AMD EPYC).", "CCSD(T) in a triple-zeta basis, and MP2 in a quadruple-zeta one, in the DFT code (10 atoms): 356 s on 32 vCPUs (AMD EPYC).", "CCSD(T) in a triple-zeta basis, and MP2 in a quadruple-zeta one, in the DFT code (1 atoms): 3 s on 4 vCPUs (AMD EPYC)."]}